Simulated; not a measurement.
{"formula": "GaTiF5", "space_group": "C2/c", "property": "band gap", "method": {"name": "HSE06, without phonons or spin–orbit coupling, but for the values that name the coupling", "program": "dft", "known_error": "We have no test on such crystals, and in our tests on other compounds of early transition metals HSE06 was usually wider than the measured gap, mostly an edge of absorption, by 0.4 to 1.0 eV."}, "notes": ["Coordinates of k are in the reciprocal axes of the conventional cell."], "caution": "The crystal's structure or ground state is in some doubt; see the notes after the results.", "structure": {"cell": {"a": 7.821, "b": 7.557, "c": 7.439, "beta": 98.62}, "sites": [["Ga", "4e", 0, 0.4596, 0.25], ["Ti", "4a", 0, 0, 0], ["F", "4e", 0, 0.9194, 0.25], ["F", "8f", 0.0673, 0.2244, 0.0878], ["F", "8f", 0.2276, 0.063, 0.514]], "relaxed_in": "r²SCAN+U (U = 1.4 eV on Ti)", "starting_structure": "a calculated one from the Alexandria database"}, "values": {"band_gap_eV": 2.71, "gap_type": "direct", "valence_top_at": "zone-boundary point k = (1, 0, 0)", "conduction_bottom_at": "zone-boundary point k = (1, 0, 0)", "least_direct_gap_eV": 2.71, "band_gap_with_spin_orbit_eV": 2.71}, "ground_state": {"method": "r²SCAN+U", "program": "dft", "energy_above_hull_meV_per_atom": 169, "band_gap_eV": 2.03, "magnetic_order": "none"}, "notes_on_the_results": {"notes": ["Spin–orbit coupling doesn't change the gap in r²SCAN on this structure, and so is taken not to change HSE06's.", "The remaining notes are on the crystal's structure and ground state.", "The crystal's relaxation moved far from the starting structure."]}, "run_times": {"this_property": ["HSE06 single point with band energies (14 atoms, 45 k-points, bands at 5 k-points): 16 s on 16 vCPUs (AMD EPYC).", "r²SCAN single point, 2 runs (14 atoms): 6 s (45 k-points) and 23 s (192 k-points) on 4 vCPUs (AMD EPYC).", "r²SCAN single point with band energies (14 atoms, 45 k-points, bands at 105 k-points): 8 s on 16 vCPUs (AMD EPYC).", "r²SCAN single point with band energies (14 atoms, 45 k-points, bands at 10 k-points): 8 s on 4 vCPUs (AMD EPYC).", "r²SCAN+SOC single point with band energies (14 atoms, 45 k-points, with a search for the band edges over many further k-points): 14 s on 16 vCPUs (AMD EPYC).", "Together these used 13 vCPU-minutes.", "Of these, the runs added for a hybrid functional (methods run: HSE06) used 4.3 vCPU-minutes.", "Of these, the runs added for a study of the band edges with spin–orbit coupling (methods run: r²SCAN, r²SCAN+SOC) used 8.3 vCPU-minutes.", "A calculation may also rest on runs that weren't added for it."]}}